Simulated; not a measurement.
{"formula": "La2Mg4IrCu", "space_group": "Amm2", "property": "plasma frequency and Fermi velocity", "method": {"name": "r²SCAN", "program": "The DFT code and BoltzTraP2 26.3.1", "known_error": "In our tests on 28 metals, its plasma frequencies missed the measured ones by 13% in the median and were mostly too high, most of all in the magnets Fe and FeSn, at 1.7 and 2.6 times the measured."}, "notes": ["BoltzTraP2 interpolated the bands from 1328 irreducible k-points. The sums over the Fermi surface are at 300 K, without spin–orbit coupling. The plasma frequency is Drude's, unscreened. All electrons are taken to have one mean free path λ, which isn't calculated. Correlations that make electrons heavier are left out."], "structure": {"cell": {"a": 8.324, "b": 4.307, "c": 10.298}, "sites": [["La", "2a", 0, 0, 0], ["La", "2b", 0.5, 0, 0.1191], ["Mg", "4c", 0.1925, 0, 0.7175], ["Mg", "4c", 0.3017, 0, 0.4055], ["Ir", "2a", 0, 0, 0.2823], ["Cu", "2b", 0.5, 0, 0.8319]], "relaxed_in": "r²SCAN", "starting_structure": "a calculated one from the Open Quantum Materials Database"}, "values": {"plasma_frequency_eV": 2.88, "rms_fermi_velocity_1e5_m_per_s": 3.85, "resistivity_times_mean_free_path_1e-16_ohm_m2": 25.0, "lowest_plasma_frequency_eV": 1.77, "highest_plasma_frequency_eV": 4.0, "resistivity_times_mean_free_path_along_best_axis_1e-16_ohm_m2": 13.8, "resistivity_times_mean_free_path_along_worst_axis_1e-16_ohm_m2": 55.4}, "ground_state": {"method": "r²SCAN", "program": "dft", "energy_above_hull_meV_per_atom": 0, "magnetic_order": "none"}, "notes_on_the_results": {"notes": ["The plasma frequency is 4.00 eV along b, 2.41 along a and 1.77 along c, with a root mean square of 2.88. On their own k-mesh, these sums have 0.49 states per eV and atom at the Fermi level.", "The resistivity times λ is 13.8 × 10⁻¹⁶ Ω m² along b, 34.0 along a and 55.4 along c, with a harmonic mean of 25.0."]}, "run_times": {"this_property": ["r²SCAN single point with band energies (8 atoms, 240 k-points, bands at 88 k-points): 32 s on 4 vCPUs (AMD EPYC).", "r²SCAN single point with band energies, 6 runs (8 atoms, 240 k-points): from 15 s (bands at 200 k-points) to 39 s (bands at 1,328 k-points) on 16 vCPUs (AMD EPYC), summing to 2.4 min.", "BoltzTraP2, band interpolation and Boltzmann transport, 4 runs (8 atoms, 5 bands): from 4 s (88 irreducible k-points) to 13 s (1,328 irreducible k-points) on 4 vCPUs (AMD EPYC), summing to 26 s.", "Together these used 43 vCPU-minutes."]}}